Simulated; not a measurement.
{"formula": "Y3ScO6", "space_group": "Ia-3", "property": "electronic permittivity and Born charges", "method": {"name": "HSE06 perturbation theory, with the ions held, on the structure from r²SCAN", "program": "dft", "known_error": "In our tests of HSE06 on 19 crystals without moments, the electronic permittivity was typically 2% from the measured one, and at worst 35% too low."}, "notes": ["The indices and the reflectance, at normal incidence, hold well below the gap and above the vibrations, and the polarisability is by Clausius and Mossotti's relation.", "Tensors have x along a and y in the plane of a and b, and a Born tensor is that of the atom at its site's listed position, with a row for each direction of the field.", "The structure's stability wasn't tested in HSE06.", "The remaining notes are on the crystal's structure and ground state.", "The gap in r²SCAN is typically 20 to 30% too narrow, by our tests."], "caution": "The crystal's structure or ground state is in some doubt; see the notes after the results.", "structure": {"cell": {"a": 10.421}, "sites": [["Y", "24d", 0.2856, 0, 0.25], ["Sc", "8a", 0, 0, 0], ["O", "48e", 0.0921, 0.1357, 0.6277]], "relaxed_in": "r²SCAN", "starting_structure": "an ordered model of a disordered alloy, made by putting other elements into a structure from the Materials Project or the Crystallography Open Database and relaxing it with the learned potential PET-OMat"}, "values": {"electronic_permittivity": 3.64, "refractive_index": 1.91, "principal_refractive_indices": [1.907, 1.907, 1.907], "birefringence": 0.0, "reflectance_below_the_gap": 0.097, "electronic_polarisability_Å3_per_formula_unit": 15.8, "electronic_permittivity_tensor": [[3.64, 0, 0], [0, 3.64, 0], [0, 0, 3.64]], "born_charges_e": [{"site": "Y", "mean": 3.6, "tensor": [[3.55, 0, 0], [0, 3.27, 0.31], [0, 0.41, 3.97]]}, {"site": "Sc", "mean": 3.75, "tensor": [[3.75, -0.54, -0.42], [-0.42, 3.75, -0.54], [-0.54, -0.42, 3.75]]}, {"site": "O", "mean": -2.42, "tensor": [[-2.29, -0.03, 0.13], [0.03, -2.29, -0.31], [0.07, -0.23, -2.69]]}]}, "ground_state": {"method": "r²SCAN", "program": "dft", "energy_above_hull_meV_per_atom": 29, "magnetic_order": "none"}, "notes_on_the_results": {"notes": ["The remaining notes are on the crystal's structure and ground state.", "The crystal lies 29 meV per atom above another structure of this formula, one built by analogy with a form of Ho₃ScO₆, in space group R-3."]}, "run_times": {"this_property": ["HSE06 single point (40 atoms, 2×2×2 k-mesh): 16 s on 16 vCPUs (AMD EPYC).", "HSE06 DFPT permittivity and Born charges with their ground state (40 atoms, 2×2×2 k-mesh): 2.8 min on 32 vCPUs (AMD EPYC).", "Together these used 95 vCPU-minutes."]}}